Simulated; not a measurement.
{"formula": "NiVSe3", "space_group": "Ama2", "property": "Bader charges", "method": {"name": "r²SCAN+rVV10, with Bader's analysis of the density", "program": "our DFT code", "known_error": "In our tests on over 100 crystals, our DFT code's and VASP's mean charges of an element differed by 0.01 e in the median, and by about 0.3 e at most, in perchlorates, where our DFT code's match a calculation with all the electrons."}, "notes": ["Sites are numbered by element in the order of the structure's list, and are given only where an element's atoms differ by 0.05 e or more.", "A Bader charge is not an oxidation state: in a salt it's usually smaller, and in an alloy it also counts how the atoms share the space.", "Our own script averages the atoms' charges, and gives any maximum of the density on a bond between two like atoms of a non-metal or metalloid to those atoms.", "Electrons between the atoms, as in an electride, count as an atom's unless the density has a maximum there.", "The remaining notes are on the crystal's structure and ground state.", "Without a U, r²SCAN+rVV10 can turn an insulating sulfide or selenide with moments into a metal, as r²SCAN did GaV₄S₈ in our tests, though most such metals had no gap in HSE06 either.", "r²SCAN+rVV10 can give a metal moments that are too large, or that the real one lacks, and can choose the wrong order."], "structure": {"cell": {"a": 3.427, "b": 21.044, "c": 5.819}, "sites": [["Ni", "4b", 0.25, 0.1315, 0], ["V", "4b", 0.25, 0.3327, 0.152], ["Se", "4b", 0.25, 0.1231, 0.3912], ["Se", "4b", 0.25, 0.2321, 0.8556], ["Se", "4b", 0.25, 0.4294, 0.3738]], "relaxed_in": "r²SCAN+rVV10", "starting_structure": "a calculated one from the Alexandria database"}, "values": {"mean_charges_e": {"Ni": 0.32, "V": 1.38, "Se": -0.57}, "charges_of_unlike_sites_e": {"Se1": -0.63, "Se2": -0.68, "Se3": -0.39}, "mean_basin_volumes_Å3": {"Ni": 12.5, "V": 9.7, "Se": 26.5}}, "ground_state": {"method": "r²SCAN+rVV10", "program": "our DFT code", "energy_above_hull_meV_per_atom": 154, "magnetic_order": "antiferromagnetic"}, "notes_on_the_results": {"notes": ["The basins leave out 3% of the cell, where the density is under 0.001 electrons per bohr³."]}, "run_times": {"this_property": ["Our DFT code, r²SCAN+rVV10 single point with Bader charges (10 atoms, 432 k-points, spin-polarised): 3.2 min on 16 vCPUs (Intel Xeon)."]}}